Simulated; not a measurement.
{"formula": "SrYCuTe3", "space_group": "Cmcm", "property": "orbital make-up of the electronic states", "method": {"name": "r²SCAN+rVV10, with Löwdin's projections of the states", "program": "our DFT code", "known_error": "In our tests on 61 crystals, our DFT code and VASP agreed within 0.05 eV on a centre and 1 point on a share nine times in ten, but another choice of orbitals often changes a share by 10 to 60% of itself, and typically moves a centre by 0.1 eV, or by 0.3 for an early metal's d and 0.7 for a metal's p."}, "notes": ["Our DFT code projects the states on free atoms' orbitals, made orthogonal by Löwdin's method, and our own script averages over energy, so counts and shares are approximate.", "A shell's centre is the mean energy of the middle 80% of its filled states, over all its element's atoms, and its marks are the means around their 10% and 90% points. Its count includes its share of the bonds, so a formally empty shell has one too.", "Energies are from the valence-band top, and states are counted down to −12 eV, or −17 for Y 4d, Te 5s and Te 5p. A shell may have gaps between its marks, so its centre is a mean and needn't be a level. Weight in a distant band can pull a mark far out, and the centre too.", "The shares of the highest filled and the lowest empty state are means over any states that are degenerate with them. Those within 0.3 eV can differ, since a flatter band nearby can outweigh that state.", "The rest of the states lies in shells that aren't named, such as most elements' outer s, or in no orbital, as between the atoms. Most metals' empty p shells aren't projected on, so their neighbours' counts and shares take in part of that weight.", "The empty d shell of Sr is projected on for the shares, and not for the counts.", "The d shells of Sr and Y are wide enough to take in part of the neighbours' states, so their weight in the filled states can be too high.", "These states are calculated without spin–orbit coupling, which would split Te 5p.", "The remaining notes are on the crystal's structure and ground state.", "r²SCAN+rVV10 puts Cu's and Ag's filled d levels too high, so such a compound's gap is typically 0.6 to 1.1 eV too narrow, and can close.", "With spin–orbit coupling a gap in r²SCAN+rVV10 is usually too narrow, so it needn't be nearer the real one than the gap without."], "values": {"filled_shells": {"Y 4d": {"electrons_per_atom": 2.0, "centre_eV": null, "lower_mark_eV": null, "upper_mark_eV": -1.1}, "Cu 3d": {"electrons_per_atom": 9.8, "centre_eV": -2.23, "lower_mark_eV": -3.3, "upper_mark_eV": -1.1}, "Te 5s": {"electrons_per_atom": 1.8, "centre_eV": -11.09, "lower_mark_eV": -11.6, "upper_mark_eV": -9.5}, "Te 5p": {"electrons_per_atom": 4.9, "centre_eV": -2.67, "lower_mark_eV": -4.3, "upper_mark_eV": -0.9}}, "shares_within_0.3_eV_of_the_valence_band_top_percent": {"Te 5p": 71, "Cu 3d": 22, "Y 4d": 3, "Sr 4d": 2, "the rest": 2}, "shares_within_0.3_eV_of_the_conduction_band_bottom_percent": {"Y 4d": 60, "Sr 4d": 23, "Te 5p": 7, "Cu 3d": 3, "the rest": 7}, "shares_of_the_highest_filled_state_percent": {"Te 5p": 77, "Cu 3d": 20, "Sr 4d": 1, "the rest": 2}, "shares_of_the_lowest_empty_state_percent": {"Y 4d": 59, "Sr 4d": 24, "Te 5p": 5, "Cu 3d": 5, "the rest": 7}}, "structure": {"cell": {"a": 4.326, "b": 14.418, "c": 11.304}, "sites": [["Sr", "4c", 0, 0.2458, 0.25], ["Y", "4a", 0, 0, 0], ["Cu", "4c", 0, 0.5297, 0.25], ["Te", "4c", 0, 0.9214, 0.25], ["Te", "8f", 0, 0.3587, 0.5659]], "relaxed_in": "r²SCAN+rVV10", "starting_structure": "a calculated one, made by putting other elements into a structure from the Materials Project or the Crystallography Open Database and relaxing it with the learned potential PET-OMat"}, "ground_state": {"method": "r²SCAN+rVV10", "program": "our DFT code", "energy_above_hull_meV_per_atom": 0, "magnetic_order": "none"}, "notes_on_the_results": {"notes": ["Part of Y 4d lies far down, among the s bands, which pull its lower mark down to −9.4 eV, and can pull its centre too, which comes out at −3.16 eV, so neither is given as a value."]}, "run_times": {"this_property": ["Our DFT code, r²SCAN+rVV10 single point with density of states, 2 runs (12 atoms, 147 k-points, 980-point k-mesh for the density of states): 45 to 51 s each on 16 vCPUs (AMD EPYC).", "Of these, the runs added for the analysis of the shells (methods run: r²SCAN+rVV10) used 12 vCPU-minutes.", "Of these, the runs added for the analysis of the band edges (methods run: r²SCAN+rVV10) used 14 vCPU-minutes.", "A calculation may also rest on runs that weren't added for it."]}}